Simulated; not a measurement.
{"formula": "Ni2TiGa", "space_group": "P6_3/mmc", "property": "orbital make-up of the electronic states", "method": {"name": "r²SCAN, with Löwdin's projections of the states", "program": "our DFT code", "known_error": "In our tests on 61 crystals, our DFT code and VASP agreed within 0.05 eV on a centre and 1 point on a share nine times in ten, but another choice of orbitals often changes a share by 10 to 60% of itself, and typically moves a centre by 0.1 eV, or by 0.3 for an early metal's d and 0.7 for a metal's p."}, "notes": ["Our DFT code projects the states on free atoms' orbitals, made orthogonal by Löwdin's method, and our own script averages over energy, so counts and shares are approximate.", "A shell's centre is the mean energy of the middle 80% of its filled states, over all its element's atoms, and its marks are the means around their 10% and 90% points. Its count includes its share of the bonds, so a formally empty shell has one too.", "Energies are from the Fermi level, and states are counted down to −12 eV, or −17 for Ti 3d, Ga 4s and Ga 4p. A shell may have gaps between its marks, so its centre is a mean and needn't be a level. Weight in a distant band can pull a mark far out, and the centre too.", "Densities of states are of both spins, and are converged to about 5%, except beside narrow peaks and in dips. Those at the Fermi level are averaged over about 0.1 eV, so beside a steep edge they take in its tail.", "The rest of the states lies in shells that aren't named, such as most elements' outer s, or in no orbital, as between the atoms. Most metals' empty p shells aren't projected on, so their neighbours' counts and shares take in part of that weight."], "values": {"filled_shells": {"Ni 3d": {"electrons_per_atom": 8.8, "centre_eV": -2.17, "lower_mark_eV": -3.5, "upper_mark_eV": -1.0}, "Ti 3d": {"electrons_per_atom": 2.8, "centre_eV": -1.98, "lower_mark_eV": -4.7, "upper_mark_eV": -0.3}, "Ga 4s": {"electrons_per_atom": 1.3, "centre_eV": -7.25, "lower_mark_eV": -9.0, "upper_mark_eV": -2.8}, "Ga 4p": {"electrons_per_atom": 2.7, "centre_eV": -3.3, "lower_mark_eV": -5.9, "upper_mark_eV": -0.4}}, "states_at_the_fermi_level_per_eV_per_atom": 0.64, "mean_states_per_eV_per_atom_in_ranges_from_the_fermi_level": {"−1.5 to 0 eV": 1.16, "−0.3 to 0 eV": 0.79, "0 to 0.3 eV": 0.41, "0 to 1.5 eV": 0.5}, "shares_at_the_fermi_level_percent": {"Ti 3d": 37, "Ni 3d": 32, "Ga 4p": 20, "Ga 4s": 1, "the rest": 10}, "states_at_the_fermi_level_per_eV_per_atom_of_its_element": {"Ni 3d": 0.41, "Ti 3d": 0.95, "Ga 4s": 0.019, "Ga 4p": 0.51}}, "structure": {"cell": {"a": 3.975, "c": 7.606}, "sites": [["Ni", "4f", "1/3", "2/3", 0.5869], ["Ti", "2c", "1/3", "2/3", 0.25], ["Ga", "2a", 0, 0, 0]], "relaxed_in": "r²SCAN", "starting_structure": "a calculated one from the Alexandria database"}, "ground_state": {"method": "r²SCAN", "program": "our DFT code", "energy_above_hull_meV_per_atom": 34, "magnetic_order": "none"}, "notes_on_the_results": {"notes": ["Within 1.5 eV of the Fermi level the density of states, per eV and atom and averaged over about 0.1 eV, is highest (1.89) at the lower end of that range. Within 1.5 eV of the Fermi level it is lowest (0.28) at +0.30 eV.", "The remaining notes are on the crystal's structure and ground state.", "The crystal lies 34 meV per atom above another structure of this formula, a measured one (COD 1522461) in space group Fm-3m."]}, "run_times": {"this_property": ["Our DFT code, r²SCAN single point with density of states (8 atoms, 500 k-points, 3,249-point k-mesh for the density of states): 37 s on 4 vCPUs (AMD EPYC)."]}}